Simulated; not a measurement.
{"formula": "Sc4Hf3NbN8", "space_group": "R-3m", "property": "Bader charges", "method": {"name": "r²SCAN, with Bader's analysis of the density", "program": "our DFT code", "known_error": "In our tests on over 100 crystals, our DFT code's and VASP's mean charges of an element differed by 0.01 e in the median, and by about 0.3 e at most, in perchlorates, where our DFT code's match a calculation with all the electrons."}, "notes": ["A Bader charge is not an oxidation state: in a salt it's usually smaller, and in an alloy it also counts how the atoms share the space.", "Our own script averages the atoms' charges, and gives any maximum of the density on a bond between two like atoms of a non-metal or metalloid to those atoms.", "Electrons between the atoms, as in an electride, count as an atom's unless the density has a maximum there.", "The values leave out spin–orbit coupling."], "values": {"mean_charges_e": {"Sc": 1.79, "Hf": 2.17, "Nb": 1.81, "N": -1.93}, "mean_basin_volumes_Å3": {"Sc": 8.8, "Hf": 10.7, "Nb": 11.8, "N": 12.8}}, "structure": {"cell": {"a": 6.342, "c": 15.607}, "sites": [["Sc", "3a", 0, 0, 0], ["Sc", "9e", 0.5, 0, 0], ["Hf", "9d", 0.5, 0, 0.5], ["Nb", "3b", 0, 0, 0.5], ["N", "6c", 0, 0, 0.2483], ["N", "18h", 0.1658, 0.8342, 0.0842]], "relaxed_in": "r²SCAN", "starting_structure": "a calculated one from the Alexandria database"}, "ground_state": {"method": "r²SCAN", "program": "our DFT code", "energy_above_hull_meV_per_atom": 38, "magnetic_order": "none"}, "run_times": {"this_property": ["Our DFT code, r²SCAN single point with Bader charges (16 atoms, 11×11×11 k-mesh): 21 s on 16 vCPUs (AMD EPYC)."]}}